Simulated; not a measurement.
{"property": "binding of a point defect to a dislocation", "host": "BP", "host_structure": "zinc-blende", "dislocation": "30° Shockley partial", "burgers_vector": "1/6⟨112⟩, 1.85 Å long", "line": "⟨110⟩", "glide_plane": "{111}", "core": "B core", "form": "glide set, with its core atoms paired along the line", "defect": "interstitial O", "series": ["Interstitials at the 30° Shockley partial (B core) in BP, by defect", "Interstitial O at the dislocations of BP, by dislocation"], "definition": "The defect's energy in the perfect crystal less that at its best place found at the core, each over the same cell without it, so that a positive value means attraction. The defect is defined by the atoms added and removed, and may take any shape. The main value has the Fermi level at the middle of each method's own gap, and on each side the charge that HSE06 makes stable there, among those found. The cores' own bands keep their filling.", "cell": "A periodic cell of 576 atoms, 12.8 Å long along the line, has two straight dislocations of opposite sign, joined by a ribbon of intrinsic stacking fault. Each lies 15 Å from the nearest other, and the cell was strained to cancel its mean stress, except along the line. The two cores are chemically unlike, and can carry opposite charges, which shifts each one's electrostatic potential. One dislocation takes the defect.", "method": "Plane-wave PAW DFT in our DFT code, at 0 K, with no vibrations or spin–orbit coupling. Every run has a cutoff of 330 eV (the middle of its fade, and below the program's default for many elements) and Gaussian smearing of 0.01 eV. r²SCAN relaxed the structures, at its own lattice. The values in HSE06 and a dielectric-dependent r²SCAN hybrid (11.4% exact exchange, which is 1/ε∞ in r²SCAN) are single points on those. Each supercell's energy follows our DFT code's search for lower electronic states, magnetic ones included. The reference is a perfect supercell of 576 atoms with the same length along the line. Forces are under 0.02 eV/Å, at the k-point (¼, ¼, ¼). Charged cells have Kumagai and Oba's correction, with r²SCAN's static permittivity (a mean of 8.8), and the two cells are aligned by the potential at the atoms farthest from the cores. A charge counts only where our own test finds its carriers bound to the defect, and not spread through the cell or along a core. A carrier that only a hybrid's own relaxation would trap is missed.", "search": "At the core the learned potential PET-MAD made 96 relaxations, from unlike hollows and other places and from random leaps. At each charge of the main search another learned potential relaxed 76 starts. In 104 more in all, the interstitial had changed places with a near atom. DFT relaxed 14 structures: the lowest of those, and at other charges its own lowest and some with a bond opened. The perfect crystal was searched likewise, with 2 in DFT.", "known_errors": "This kind of calculation missed its small check against measurements. In Si, r²SCAN binds neutral O 44% and neutral B 90% more strongly than measured, and neutral Au 53% more weakly, though measurements average over sites. A weaker check of sites, mostly against images of nitride alloys, passed with 9 of 10: in eight cases in GaN, AlN and diamond (four from one experiment) r²SCAN puts the solute on the observed side of the core, as its size alone would, and in GaN it picks the dislocation that gathers more Al, but not the one that gathers more Mg. Binding energies in other hosts, and the charge levels, are unchecked. In 15 repeats, a cell with 1.8 times the atoms changed r²SCAN's binding by 0.025 eV (3%) on average, and by up to 0.08 eV (20%) for a charged dopant in GaAs. In 5, a longer line changed it by 0.016 eV (1%) on average. In 29 random cases, two searches from different seeds, one twice as wide and neither with exchanges of atoms, gave main values within 0.05 eV in 25. For a vacancy and an interstitial in SiC they differed by 0.6 and 0.7 eV (19 and 66%). In 6 cases the energy at some charge differed by over 0.1 eV, so the other charges and the levels are less sure. On 67 bindings in 14 semiconductors, r²SCAN in VASP differed by 0.024 eV (2%) on average, and at most by 0.18 eV (43%), for Cu in InP. That leaves out five in which VASP ended in another spin state, and those in which it gave no value. In 58 tests of r²SCAN, PBEsol and RPBE on small cells, these settings gave forces within 0.5% of those at 600 eV with the default cores.", "charge": {"at_the_core": 0, "in_the_perfect_crystal": 0}, "binding_energy_eV": {"r²SCAN": 1.94, "HSE06": 1.93, "dielectric-dependent r²SCAN hybrid": 1.96}, "agreement": "All find attraction. They span 0.03 eV, or 2% of their mean size.", "by_charge": {"+2": {"r²SCAN at the core": "2 B + 1 P at 1.41–1.76 Å, 0.0 μB, but not stable while the clean core is neutral, so the core itself may hold these carriers", "r²SCAN in the perfect crystal": "not calculated"}, "+1": {"r²SCAN at the core": "2 B at 1.41 Å, 1.0 μB, but not stable while the clean core is neutral, so the core itself may hold these carriers", "r²SCAN in the perfect crystal": "not calculated"}, "0": {"r²SCAN at the core": "1 B + 1 P at 1.43–1.57 Å, 0.0 μB", "r²SCAN in the perfect crystal": "1 B + 1 P at 1.39–1.53 Å, 0.0 μB", "binding_eV": {"r²SCAN": 1.94, "HSE06": 1.93}}, "−2": {"r²SCAN at the core": "changes the other dislocation's bonds, probably by passing carriers to it", "r²SCAN in the perfect crystal": "not calculated"}}, "charge_levels": {"about": "Transitions between the charges that count, in eV above the perfect crystal's valence edge, so with no shallow, hydrogen-like ones. HSE06 has only the charges that r²SCAN makes stable, or nearly so, in or near its gap, at the core or in the crystal. The core's are given only within the window in which the clean core stays neutral, as judged by the clean array's bands and by opening a bond to trap two carriers.", "r²SCAN": {"crystal's_gap": 1.42, "in_the_perfect_crystal": "none found", "window": [0.15, 1.15], "at_the_core": "none found", "binding_eV_with_the_Fermi_level_at_the_window's_ends": [1.94, 1.94]}, "HSE06": {"crystal's_gap": 1.96, "in_the_perfect_crystal": "none found", "window": [0.16, 1.69], "at_the_core": "none found", "binding_eV_with_the_Fermi_level_at_the_window's_ends": [1.93, 1.93]}}, "by_place": {"about": "r²SCAN's binding at each unlike place that it relaxed, with the charge 0 there and in the perfect crystal.", "columns": ["x from the core's middle (Å)", "y", "the clean site's volume (% over the crystal's)", "nearest atoms", "binding (eV)"], "rows": [[-0.6, -2.0, 6.3, "1 B + 1 P at 1.43–1.57 Å", 1.94], [-0.6, -2.1, 4.2, "1 B + 1 P at 1.42–1.56 Å", 1.75], [0.1, 0.2, 2.5, "2 B at 1.41 Å", 1.67], [0.5, 0.1, 2.9, "1 B + 1 P at 1.48–1.56 Å", 1.22]]}, "structures_in_r²SCAN": {"about": "Of the main states. Atoms are given in Å from the guest, with z along the line, and at the core y normal to {111}. The crystal's nearest neighbours are 1.96 Å apart. An interstitial's clean site is the six nearest atoms of the clean cell. A Löwdin charge depends on its basis, and suits only a comparison of the two places.", "clean_core": {"period_ang": 6.42, "in_6.42_ang_of_line": {"rings_of_3_4_5_or_7_atoms": {"5": 3}, "atoms_without_their_four_usual_neighbours": {"B bonded to 1 B and 3 P": 2}}, "shortest_and_longest_bonds_ang": {"B–P": [1.9, 2.07], "B–B": [1.89, 1.89]}, "least_and_greatest_bond_angle_deg": [88, 128]}, "at_the_core": {"ang_from_the_core's_middle": 2.0, "side": "away from the extra half-plane (stretched)", "clean_site's_Voronoi_volume_percent_over_the_crystal's": 6.3, "electron's_potential_energy_at_the_clean_site_over_the_far_atoms'_eV": 0.08, "nearest_atoms": "1 B + 1 P at 1.43–1.57 Å", "host_atoms_that_moved_over_0.3_bonds": 0, "Lowdin_charge_e": -0.59, "moment_added_to_the_cell_muB": 0.0, "atoms": ["O 0.00 0.00 0.00", "B -0.91 -0.04 -1.10", "P 0.40 -0.90 1.22", "P -1.02 1.89 -1.34", "P 0.17 -0.82 -2.46", "B 2.23 -0.25 1.35", "B -0.79 -0.22 2.52", "P -1.00 1.74 2.11", "B 2.11 -0.22 -2.01", "P -2.70 -0.85 -0.92", "B 0.23 -2.84 0.98", "B -1.87 2.40 0.41", "P 3.03 -0.90 -0.37", "P 2.29 1.75 1.60", "P 2.34 1.75 -1.74", "B 0.68 2.60 -2.11"]}, "in_the_perfect_crystal": {"nearest_atoms": "1 B + 1 P at 1.39–1.53 Å", "host_atoms_that_moved_over_0.3_bonds": 0, "Lowdin_charge_e": -0.6, "moment_added_to_the_cell_muB": 0.0, "relaxation_volume_from_the_cell's_pressure_ang3": 11.4, "atoms": ["O 0.00 0.00 0.00", "B 0.18 -1.33 -0.37", "P 0.19 1.47 -0.38", "B -0.75 1.90 1.26", "P 1.16 -1.78 1.26", "P -1.71 -1.77 -0.40", "B 2.08 1.80 -0.40", "B -0.73 1.79 -2.03", "P 1.14 -1.67 -2.02", "B 0.20 -0.96 2.78", "B -2.55 -0.95 1.19", "P 0.20 1.05 2.78", "P -2.55 1.05 1.19", "B 2.95 -0.96 1.20", "P 2.94 1.03 1.20", "B -2.56 -0.96 -1.99", "P -2.55 1.03 -1.97"]}}, "run_times": ["r²SCAN relaxation of the host alone in the dipole's cell, with a search for lower electronic states, in our DFT code (576 atoms): 23 s on one H100.", "a search of a defect's sites and shapes, with the learned potential PET-MAD, 2 runs (576 atoms): 570 to 783 s each on 16 vCPUs (AMD EPYC 9755).", "r²SCAN relaxation of the defect in the dipole's cell, with a search for lower electronic states, in our DFT code, 14 runs (577 atoms): 19 to 40 s each on one H100.", "relaxations with a learned potential, and not DFT, 10 runs (577 atoms): 3 to 22 s each on one shared H100.", "r²SCAN relaxation of the host after the guest has left, in the dipole's cell, with a search for lower electronic states, in our DFT code (576 atoms): 19 s on one H100.", "HSE06 single point of the defect in the dipole's cell, with a search for lower electronic states, in our DFT code, 3 runs (577 atoms): 33 to 37 s each on one H100.", "HSE06 single point of the host alone in the dipole's cell, with a search for lower electronic states, in our DFT code (576 atoms): 33 s on one H100.", "r²SCAN relaxation of carriers that the clean core traps, in the dipole's cell, with a search for lower electronic states, in our DFT code, 2 runs (576 atoms): 23 to 29 s each on one H100.", "dielectric-dependent r²SCAN hybrid single point of the defect in the dipole's cell, with a search for lower electronic states, in our DFT code (577 atoms): 42 s on one H100.", "dielectric-dependent r²SCAN hybrid single point of the host alone in the dipole's cell, with a search for lower electronic states, in our DFT code (576 atoms): 44 s on one H100.", "r²SCAN relaxation of the host alone in the perfect supercell, with a search for lower electronic states, in our DFT code (576 atoms): 20 s on one H100.", "r²SCAN relaxation of the defect in the perfect supercell, with a search for lower electronic states, in our DFT code, 2 runs (577 atoms): 21 to 22 s each on one H100.", "HSE06 single point of the defect in the perfect supercell, with a search for lower electronic states, in our DFT code (577 atoms): 34 s on one H100.", "HSE06 single point of the host alone in the perfect supercell, with a search for lower electronic states, in our DFT code (576 atoms): 32 s on one H100.", "dielectric-dependent r²SCAN hybrid single point of the defect in the perfect supercell, with a search for lower electronic states, in our DFT code (577 atoms): 42 s on one H100.", "dielectric-dependent r²SCAN hybrid single point of the host alone in the perfect supercell, with a search for lower electronic states, in our DFT code (576 atoms): 41 s on one H100."]}